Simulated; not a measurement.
{"formula": "CuAlTe2", "space_group": "I-42d", "property": "point defect", "of": {"defect": "Mg on Cu's site"}, "method": {"name": "HSE06 supercell at one k-point, with the atoms held where r²SCAN+rVV10 left them after a search in PBEsol, and corrected for its size", "program": "VASP 6.6.1, with our DFT code for the band gap and the permittivities, and pydefect 0.10.1 for the correction", "known_error": "Twenty donors' levels were 0.13 eV from measured ones on average, but the eight deeper than 0.1 eV were 0.3 off and the worst 1.2."}, "notes": ["Charges from +1 to −1 were calculated, in a supercell of 48 atoms whose images lie 11.2 Å apart. There, at one mean-value k-point, away from Γ, VASP relaxed seven defect structures with PBEsol, and then, with r²SCAN+rVV10, the best at each charge that the defect held. A relaxation stops, often at its first step in the second functional, once it is predicted to gain under 4 meV more in the first or 8 meV in the second, and that gain is counted. One that runs out of steps may have up to 50 meV left. The size correction (after Kumagai and Oba) uses a static permittivity of 9.9 to 10.3 by axis.", "This Mg has its usual valence at a charge of +1, so at −1 the last electrons may be trapped on the host's atoms beside it, or lie in its own 3s shell. Only the nearest neighbours are listed, so longer bonds may be left out.", "The remaining notes are on the crystal's structure and ground state.", "r²SCAN+rVV10 puts Cu's and Ag's filled d levels too high, so such a compound's gap is typically 0.6 to 1.1 eV too narrow, and can close.", "With spin–orbit coupling a gap in r²SCAN+rVV10 is usually too narrow, so it needn't be nearer the real one than the gap without."], "structure": {"cell": {"a": 6.014, "c": 11.955}, "sites": [["Cu", "4a", 0, 0, 0], ["Al", "4b", 0, 0, 0.5], ["Te", "8d", 0.2408, 0.25, 0.125]], "relaxed_in": "r²SCAN+rVV10", "starting_structure": "a calculated one from the Materials Project"}, "values": {"host_band_gap_eV": 2.26, "stable_charges": [1, -1], "transition_levels": [{"charges": "+1/-1", "above_valence_band_eV": 1.87, "below_conduction_band_eV": 0.39}]}, "ground_state": {"method": "r²SCAN+rVV10", "program": "our DFT code", "energy_above_hull_meV_per_atom": 0, "magnetic_order": "none"}, "notes_on_the_results": {"notes": ["VASP then ran HSE06 on three of the defect's structures and on the perfect cell, with the atoms held. Those are the states that were stable in r²SCAN or might become so, and the hybrid hasn't tested any other charge. The valence-band top is the perfect cell's highest level, moved by r²SCAN's step from its k-point to the true top, and the gap of 2.3 eV is HSE06's by our DFT code. These values leave out spin–orbit coupling, which narrows the ground state's gap by 0.16 eV.", "As the Fermi level rises through the gap, the defect's charge goes from +1 to −1. (+1/−1) lies 1.87 eV above the valence-band top and 0.39 eV below the conduction-band bottom. It takes more than one electron at once (negative U), and there the charge 0 lies 0.35 eV higher by a hydrogen-like estimate.", "Counting from the valence-band top, the study from r²SCAN+rVV10's energies, in the same gap, has (+1/−1) at 1.85 eV.", "At a charge of +1, it has 4 Te at 2.73 Å, where Cu had 4 Te at 2.57 Å. At a charge of −1, it has 4 Te at 2.71 to 2.92 Å and 2 Al at 3.08 to 3.12 Å, where Cu had 4 Te at 2.57 Å, and lies 0.5 Å off the site, and 2 Al atoms have moved 0.9 Å towards the defect's site."]}, "run_times": {"this_property": ["Our DFT code, r²SCAN single point, 2 runs (8 atoms): 8 s (75 k-points) and 12 s (200 k-points) on 4 vCPUs (AMD EPYC).", "Our DFT code, r²SCAN single point with band energies, 3 runs (8 atoms): from 6 s (5×5×5 k-mesh, bands at 4 k-points) to 10 s (75 k-points, bands at 49 k-points) on 4 vCPUs (AMD EPYC), summing to 23 s.", "Our DFT code, HSE06 single point with band energies (8 atoms, 75 k-points, bands at 4 k-points): 73 s on 16 vCPUs (AMD EPYC).", "Our DFT code, r²SCAN DFPT Γ-point phonons, permittivity and Born charges with their ground state (8 atoms, 75 k-points, 7×7×7 k-mesh for the density and further k-points of its own for the field's response): 46 s on 16 vCPUs (AMD EPYC).", "pydefect, finite-size charge corrections, 11 runs: 2 to 3 s each on 4 vCPUs, summing to 26 s.", "Its runs, timed or not, include those on the perfect crystal, and the semilocal search for the defect's structures."]}}